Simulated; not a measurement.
{"formula": "Hf2Ni2Sb", "space_group": "P4/mbm", "property": "optical response and colour of a metal", "method": {"name": "r²SCAN", "program": "dft", "known_error": "In our tests on 21 metals, its reflectance near 633 nm missed the measured one by 4 percentage points in the median, but by 19 to 28 in copper, TiN and AuAl₂, and in an earlier test by 38 in VN."}, "notes": ["The spectrum is that of independent particles, without local fields or spin–orbit coupling. The free electrons' damping isn't calculated, but taken as 0.1 eV. The transitions between bands are smeared by 0.1 eV, and their lifetimes, which would smooth peaks and dips, are left out.", "A reflectance is a flat surface's at normal incidence, and the colour is that of its mirror reflection in daylight. They and ε are means over polarisations. The film is free-standing and has that mean ε, and the sunlight is AM1.5G. The sphere is far smaller than the wavelength, and a value for a range is a mean over photon energy.", "The lowest plasmon is taken as the first energy at which ε₁ rises through zero with an ε₂ under 2, or under 5 if that zero is sharp. The strongest peak of energy loss can lie far higher. Over 8 eV ε₁ often grazes zero, so the plasmon can be many eV wide, and another zero could have counted. Its energy hasn't been tested against measurement."], "values": {"unscreened_plasma_energy_of_free_electrons_eV": 3.2, "least_unscreened_plasma_energy_over_polarisations_eV": 2.48, "polarisation_of_plasmon_and_onset": "along c", "lowest_plasmon_eV": 16.75, "interband_onset_eV": null, "reflectance_percent": {"450 nm": 47, "550 nm": 53, "633 nm": 57, "650 nm": 58}, "permittivity_at_633_nm": {"ε1": 0.95, "ε2": 23}, "interband_ε2": {"0.5 eV": 23, "0.75 eV": 38, "1 eV": 56, "1.25 eV": 43, "1.5 eV": 28, "2 eV": 23, "3 eV": 17, "5 eV": 9.3}, "colour_CIELAB": {"L*": 78, "a*": 1, "b*": 6, "C*": 6}, "sunlight_absorbed_by_an_opaque_piece_percent": 42, "daylight_through_a_10_nm_film_percent": 22, "width_of_hyperbolic_range_eV": 0.0, "absorption_of_a_small_sphere_in_water_um2_per_um3": {"400 to 700 nm": 14, "700 to 1350 nm": 3.8}, "mean_interband_ε2_from_800_to_2500_nm": 40}, "structure": {"cell": {"a": 6.754, "c": 3.671}, "sites": [["Hf", "4g", 0.1655, 0.6655, 0], ["Ni", "4h", 0.3736, 0.8736, 0.5], ["Sb", "2b", 0, 0, 0.5]], "relaxed_in": "r²SCAN", "starting_structure": "a calculated one from the Open Quantum Materials Database"}, "ground_state": {"method": "r²SCAN", "program": "dft", "energy_above_hull_meV_per_atom": 21, "magnetic_order": "none"}, "notes_on_the_results": {"notes": ["The free electrons' plasma energy is 3.20 eV (2.5 across c and 4.3 along c). The plasmon is given for light polarised along c, where the crystal conducts best. That polarisation's ε₁ first rises through zero at 0.55 eV, but with an ε₂ of 38 that is too damped to count as a plasmon. The lowest zero that is sharp, or has little loss, is the plasmon at 16.75 eV.", "Up to 8 eV, the mean ε₂ of the transitions between bands has a local peak of 57 at 1.0 eV. For light polarised along c, the ε₂ of the transitions between bands is already over 1 at 0.3 eV, the lowest energy that is looked at, so no onset is given. A clear window, in which it stays under 1 just above the plasmon, is looked for only where the plasmon lies under 5 eV.", "At 633 nm, by axis, ε is 4.4 + 28i across c and −5.9 + 14i along c.", "The absorption of a small sphere of it in water has no strong, clear peak between 0.5 and 5 eV, but rises to 55 μm² per μm³ by 5 eV. The sphere's plasmon needs ε₁ near −3.5 and a small ε₂.", "From 3.01 eV to 4.77 eV, ε₁ is negative for one polarisation and positive for another, and that is the widest of several such stretches. But to count as hyperbolic it has to be larger in size than ε₂ in both, and no such range is 0.05 eV wide. Within that stretch it comes nearest at 4.16 eV, where ε is −2.2 + 13i across c and 1.3 + 11i along c."]}, "run_times": {"this_property": ["r²SCAN single point with independent-particle optics (10 atoms, 350 k-points, 175-point k-mesh for the optics, 197 bands, k·p interpolation between the k-points): 86 s on 4 vCPUs (AMD EPYC)."]}}